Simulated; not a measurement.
{"formula": "CrNiRuGa", "space_group": "F-43m", "property": "Bader charges", "method": {"name": "r²SCAN, with Bader's analysis of the density", "program": "our DFT code", "known_error": "In our tests on over 100 crystals, our DFT code's and VASP's mean charges of an element differed by 0.01 e in the median, and by about 0.3 e at most, in perchlorates, where our DFT code's match a calculation with all the electrons."}, "notes": ["A Bader charge is not an oxidation state: in a salt it's usually smaller, and in an alloy it also counts how the atoms share the space.", "Our own script averages the atoms' charges, and gives any maximum of the density on a bond between two like atoms of a non-metal or metalloid to those atoms.", "Electrons between the atoms, as in an electride, count as an atom's unless the density has a maximum there.", "The remaining notes are on the crystal's structure and ground state.", "r²SCAN puts the magnetic metals Cr, Fe and Co too low in energy beside many of their compounds, so one that has been made can seem unstable, most of all where that element is among its competing phases.", "r²SCAN can give a metal moments that are too large, or that the real one lacks, and can choose the wrong order."], "values": {"mean_charges_e": {"Cr": 0.84, "Ni": -0.32, "Ru": -0.85, "Ga": 0.33}, "mean_basin_volumes_Å3": {"Cr": 9.9, "Ni": 12.2, "Ru": 17.0, "Ga": 11.6}}, "structure": {"cell": {"a": 5.877}, "sites": [["Cr", "4a", 0, 0, 0], ["Ni", "4c", 0.25, 0.25, 0.25], ["Ru", "4d", 0.75, 0.75, 0.75], ["Ga", "4b", 0.5, 0.5, 0.5]], "relaxed_in": "r²SCAN", "starting_structure": "a calculated one from the Open Quantum Materials Database"}, "ground_state": {"method": "r²SCAN", "program": "our DFT code", "energy_above_hull_meV_per_atom": 29, "magnetic_order": "ferromagnetic"}, "run_times": {"this_property": ["Our DFT code, r²SCAN single point with Bader charges (4 atoms, 16×16×16 k-mesh, spin-polarised): 29 s on 4 vCPUs (AMD EPYC)."]}}